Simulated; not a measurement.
{"formula": "TaN", "space_group": "P-6m2", "property": "thermal expansion", "method": {"name": "the quasi-harmonic approximation to first order (Grüneisen's relation), by finite displacements in r²SCAN", "program": "The DFT code for the forces and stresses, with our own scripts for the phonons and their sums", "known_error": "In our test of r²SCAN on 24 metals, mostly elements, the mean coefficient near 300 K was typically 10% from the measured one, and nine in ten were within 27%, while along an axis r²SCAN and PBEsol differed by up to 7 × 10⁻⁶/K in seven metals, and by 17 in a layered one."}, "notes": ["The phonons are frozen waves at 8 special wavevectors, in supercells of up to 16 atoms, with the crystal pulled and pushed by up to 0.8%.", "The modes and the stiffness are kept as at 0 K, so above 300 K a real crystal's coefficient usually rises further than these do.", "The full quasi-harmonic approximation, which lets the crystal soften as it swells and here, as a simplification, takes each frequency as a straight line in the strain, is no surer than the first order.", "The listed modes are at the volume of 0 K, and their Grüneisen parameters are for pressure from all sides. A single mode's is less sure than a group's, above all at a low frequency.", "In a metal the axes are much less sure than their mean.", "Left out are defects, melting and other changes of phase, and any anharmonicity beyond the modes' shift with strain.", "A mean coefficient is over the directions, and at one temperature unless a range is named. The bulk moduli are Reuss's bound. Those at 0 and 300 K are the static lattice's at those temperatures' volumes, so they have only the softening that comes from swelling. The modes are grouped by frequency, and their Grüneisen parameters are weighted by heat capacity. Those, the thermal pressures and any compliances are at the volume of 0 K with zero-point motion, and the mean coefficient is the thermal pressure over three times the modulus there.", "Wavevectors q are in the reciprocal axes of the conventional cell.", "The values leave out spin–orbit coupling.", "The remaining notes are on the crystal's structure and ground state.", "A real form can lie above another if it is made at high pressure or temperature. DFT can also misrank two forms, as r²SCAN puts rutile above anatase, and hcp Co above bcc."], "structure": {"cell": {"a": 2.936, "c": 2.885}, "sites": [["Ta", "1a", 0, 0, 0], ["N", "1d", "1/3", "2/3", 0.5]], "relaxed_in": "r²SCAN", "starting_structure": "a measured one from the Crystallography Open Database"}, "values": {"mean_linear_expansion_at_300_K_1e-6_per_K": 4.2, "expansion_by_axis_at_300_K_1e-6_per_K": {"a": 4.2, "b": 4.2, "c": 4.3}, "thermal_pressure_by_axis_at_300_K_MPa_per_K": {"a": 4.3, "b": 4.3, "c": 4.9}, "compliances_at_0_K_per_TPa": {"S11 + S12": 1.21, "S13": -0.21, "S33": 1.25}, "mean_linear_expansion_by_temperature_1e-6_per_K": {"100 K": 1.5, "200 K": 3.2, "300 K": 4.2, "400 K": 4.8, "500 K": 5.1, "700 K": 5.4, "1000 K": 5.6, "1300 K": 5.7}, "mean_linear_expansion_from_300_to_1000_K_1e-6_per_K": 5.3, "fully_quasi_harmonic_expansion_at_300_K_1e-6_per_K": 4.3, "mean_gruneisen_parameter_at_300_K": 1.57, "mean_frequency_by_half_of_the_modes_cm-1": {"lower": 198, "upper": 560}, "gruneisen_parameter_by_half_of_the_modes": {"lower": 1.5, "upper": 1.7}, "part_of_mean_expansion_by_half_of_the_modes_1e-6_per_K": {"lower": 2.5, "upper": 1.8}, "thermal_pressure_at_300_K_MPa_per_K": 4.5, "zero_point_swelling_percent_of_volume": 0.49, "volume_at_300_K_Å3_per_atom": 10.84, "density_at_300_K_g_per_cm3": 14.93, "static_bulk_modulus_GPa": 359, "bulk_modulus_at_0_K_GPa": 353, "bulk_modulus_at_300_K_GPa": 350, "heat_capacity_at_constant_pressure_at_300_K_J_per_K_mol_atoms": 18.7, "specific_heat_at_300_K_J_per_g_K": 0.192, "calculated_wavevectors": [{"at": "q = (0, 0, 1/8)", "percent_of_zone": 3.1, "modes_as_cm-1_and_gruneisen_parameter": [[57, 1.6], [57, 1.6], [107, 1.3], [519, 1.72], [519, 1.72], [600, 2.0]]}, {"at": "q = (1/4, 0, 1/8)", "percent_of_zone": 18.8, "modes_as_cm-1_and_gruneisen_parameter": [[132, 1.3], [146, 1.3], [202, 1.67], [526, 1.65], [550, 2.06], [577, 1.63]]}, {"at": "q = (1/2, 0, 1/8)", "percent_of_zone": 9.4, "modes_as_cm-1_and_gruneisen_parameter": [[181, 1.38], [188, 1.53], [264, 1.68], [530, 1.59], [554, 2.09], [597, 1.49]]}, {"at": "q = (1/4, 1/4, 1/8)", "percent_of_zone": 18.8, "modes_as_cm-1_and_gruneisen_parameter": [[188, 1.51], [197, 1.43], [247, 1.6], [550, 1.71], [555, 1.95], [576, 1.53]]}, {"at": "q = (0, 0, 3/8)", "percent_of_zone": 3.1, "modes_as_cm-1_and_gruneisen_parameter": [[138, 1.7], [138, 1.7], [264, 1.35], [489, 1.75], [489, 1.75], [629, 1.82]]}, {"at": "q = (1/4, 0, 3/8)", "percent_of_zone": 18.8, "modes_as_cm-1_and_gruneisen_parameter": [[167, 1.6], [193, 1.43], [253, 1.36], [517, 1.64], [550, 1.59], [589, 1.91]]}, {"at": "q = (1/2, 0, 3/8)", "percent_of_zone": 9.4, "modes_as_cm-1_and_gruneisen_parameter": [[194, 1.52], [235, 1.32], [240, 1.72], [550, 1.54], [576, 1.89], [602, 1.51]]}, {"at": "q = (1/4, 1/4, 3/8)", "percent_of_zone": 18.8, "modes_as_cm-1_and_gruneisen_parameter": [[201, 1.62], [227, 1.49], [240, 1.38], [563, 1.74], [570, 1.74], [587, 1.47]]}]}, "measured": ["Measured: bulk modulus 369 GPa (powder, synchrotron XRD in a diamond anvil cell to 41 GPa).", "Measured: bulk modulus 351 GPa (powder, in situ high-pressure X-ray diffraction).", "Measured on TaN (hexagonal): density 14.36 g/cm³ (X-ray density).", "Measured on TaN (phase not stated): density 14.1 g/cm³ (X-ray density).", "Measured on TaN (phase not stated): density 13.8 g/cm³ (given as specific gravity).", "Measured on TaN (phase not stated): heat capacity 41.87 J/(mol K), or 20.93 J/(K·mol of atoms) (298.15 K).", "Measured on TaN (phase not stated): heat capacity 41 J/(mol K).", "Measured on TaN (phase not stated): heat capacity 42.1 J/(mol K) (298 K).", "Measured on TaN (hcp): linear thermal expansion coefficient 3.6 10⁻⁶/K.", "Measured on TaN (phase not stated): linear thermal expansion coefficient 3.6 10⁻⁶/K (300 to 973 K).", "Measured on TaN (phase not stated): linear thermal expansion coefficient 3.6 10⁻⁶/K (294 to 977 K, approximate).", "Measured: volume 10.78 Å³/atom (diffraction)."], "ground_state": {"method": "r²SCAN", "program": "dft", "energy_above_hull_meV_per_atom": 22, "magnetic_order": "none"}, "notes_on_the_results": {"notes": ["As a check, a set that samples the zone more coarsely (6 special wavevectors, in supercells of up to 8 atoms) gives a mean coefficient of 4.2 × 10⁻⁶/K and a mean Grüneisen parameter of 1.57. Along an axis the two sets' coefficients differ by up to 0.1 × 10⁻⁶/K. Both sets were chosen by the learned potentials PET-OMAD and PET-MAD, which give 5.6 and 7.1 × 10⁻⁶/K for the mean coefficient, on structures that the potentials relaxed and DFT didn't.", "In the coarser set of wavevectors, the Grüneisen parameters of the groups of modes differ by up to 0.01, and their mean frequencies by up to 1%.", "No mode at these wavevectors has a negative Grüneisen parameter.", "In DFT the crystal has no imaginary mode at the wavevectors that were calculated for these numbers, near the volume that zero-point motion gives it. The electrons are smeared by 0.25 eV, which can hide an instability that comes from states near the Fermi level. The crystal is stable throughout the zone in the learned potentials PET-OMAD, PET-MAD and PET-OMat, on structures that the potentials relaxed and DFT didn't.", "A separate calculation of its harmonic spectrum, by frozen waves, found no imaginary mode at its own wavevectors.", "The remaining notes are on the crystal's structure and ground state.", "The crystal lies 22 meV per atom above another structure of this formula, a measured one (COD 2106407) in space group P-62m."]}, "run_times": {"this_property": ["The learned potential PET-OMAD, relaxation, and quasi-harmonic phonons in supercells (2-atom unit cell): 28 s on 4 vCPUs (AMD EPYC).", "The learned potential PET-MAD, relaxation, and quasi-harmonic phonons in supercells (2-atom unit cell): 43 s on 4 vCPUs (AMD EPYC).", "The learned potential PET-OMat, relaxation, and quasi-harmonic phonons in supercells (2-atom unit cell): 28 s on 4 vCPUs (AMD EPYC).", "r²SCAN single point, 70 runs: from 9 s (2 atoms, 23×23×23 k-mesh) to 34 s (8 atoms, 324 k-points) on 4 vCPUs (AMD EPYC), summing to 24 min.", "r²SCAN single point, 80 runs (16 atoms): from 10 s (180 k-points) to 19 s (198 k-points) on 16 vCPUs (AMD EPYC), summing to 20 min.", "Together these used 7.0 vCPU-hours."]}}